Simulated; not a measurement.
{"formula": "V4O7F5", "space_group": "P1", "property": "electric field gradients and quadrupole couplings", "method": {"name": "r²SCAN+U (U = 1 eV on V)", "program": "dft", "known_error": "In our tests on 74 crystals, none a known magnet or with a U, 83 quadrupole couplings lay typically 10% from the measured ones, but small ones can be far off, and in four salts with nearly degenerate d orbitals Fe's Mössbauer splittings were mostly 1.6 to 3 times too large."}, "notes": ["The gradients are for atoms at rest. Vzz is the tensor's principal value of largest size. A coupling is the size of eQVzz/h, for the isotope's tabulated quadrupole moment Q (Stone, IAEA, INDC(NDS)-0833, 2021). A site's number counts its element's sites in the structure's order.", "The gradients are those of the magnetic state, whose order, uneven filling of the orbitals or slight distortion can give a site a gradient or an asymmetry that the structure's symmetry forbids. Where it makes a site's atoms differ, the largest is given. An NQR line leaves out the hyperfine field of that order, which would split it.", "The remaining notes are on the crystal's structure and ground state.", "r²SCAN+U can choose the wrong magnetic order, or give one to a crystal that really has none.", "A U can give moments to a compound with one d electron that really has none, as it does the metal SrVO₃, and VO₂, whose ions really pair."], "caution": "Some of these results are doubtful; see the notes after them.", "values": {"sites": {"V1": {"Vzz_1e21_V_per_m2": -6.21, "asymmetry": 0.54, "Vzz_axis": "at 31° to its shortest bond (to O)", "isotope": "51V", "quadrupole_coupling_size_MHz": 7.81, "highest_NQR_line_MHz": 1.62}, "V2": {"Vzz_1e21_V_per_m2": -5.17, "asymmetry": 0.02, "Vzz_axis": "at 90° to its shortest bond (to O)", "isotope": "51V", "quadrupole_coupling_size_MHz": 6.5, "highest_NQR_line_MHz": 1.39}, "V3": {"Vzz_1e21_V_per_m2": -5.92, "asymmetry": 0.59, "Vzz_axis": "at 32° to its shortest bond (to O)", "isotope": "51V", "quadrupole_coupling_size_MHz": 7.44, "highest_NQR_line_MHz": 1.54}, "V4": {"Vzz_1e21_V_per_m2": -6.21, "asymmetry": 0.26, "Vzz_axis": "at 17° to its shortest bond (to O)", "isotope": "51V", "quadrupole_coupling_size_MHz": 7.81, "highest_NQR_line_MHz": 1.66}, "O1": {"Vzz_1e21_V_per_m2": -4.69, "asymmetry": 0.69, "isotope": "17O", "quadrupole_coupling_size_MHz": 2.9, "highest_NQR_line_MHz": 0.808}, "O2": {"Vzz_1e21_V_per_m2": -4.69, "asymmetry": 0.06, "isotope": "17O", "quadrupole_coupling_size_MHz": 2.9, "highest_NQR_line_MHz": 0.87}, "O3": {"Vzz_1e21_V_per_m2": -2.74, "asymmetry": 0.67, "isotope": "17O", "quadrupole_coupling_size_MHz": 1.69, "highest_NQR_line_MHz": 0.473}, "O4": {"Vzz_1e21_V_per_m2": 0.8, "asymmetry": 0.95, "isotope": "17O", "quadrupole_coupling_size_MHz": 0.493, "highest_NQR_line_MHz": 0.131}, "O5": {"Vzz_1e21_V_per_m2": -4.97, "asymmetry": 0.06, "isotope": "17O", "quadrupole_coupling_size_MHz": 3.08, "highest_NQR_line_MHz": 0.923}, "O6": {"Vzz_1e21_V_per_m2": -3.21, "asymmetry": 0.58, "isotope": "17O", "quadrupole_coupling_size_MHz": 1.99, "highest_NQR_line_MHz": 0.564}, "O7": {"Vzz_1e21_V_per_m2": -2.47, "asymmetry": 0.68, "isotope": "17O", "quadrupole_coupling_size_MHz": 1.53, "highest_NQR_line_MHz": 0.426}, "F1": {"Vzz_1e21_V_per_m2": 11.3, "asymmetry": 0.31}, "F2": {"Vzz_1e21_V_per_m2": 11.8, "asymmetry": 0.04}, "F3": {"Vzz_1e21_V_per_m2": 14.0, "asymmetry": 0.05}, "F4": {"Vzz_1e21_V_per_m2": 12.2, "asymmetry": 0.23}, "F5": {"Vzz_1e21_V_per_m2": 12.4, "asymmetry": 0.27}}}, "structure": {"cell": {"a": 5.148, "b": 5.251, "c": 8.936, "alpha": 72.91, "beta": 90.06, "gamma": 61.37}, "sites": [["V", "1a", 0, 0, 0], ["V", "1a", 0.2091, 0.4792, 0.7506], ["V", "1a", 0.4517, 0.9634, 0.5052], ["V", "1a", 0.7478, 0.4568, 0.2634], ["O", "1a", 0.1032, 0.2657, 0.3568], ["O", "1a", 0.1027, 0.2623, 0.9322], ["O", "1a", 0.1437, 0.774, 0.8975], ["O", "1a", 0.2545, 0.2643, 0.646], ["O", "1a", 0.3068, 0.7564, 0.6053], ["O", "1a", 0.6392, 0.7778, 0.3905], ["O", "1a", 0.7495, 0.2635, 0.1524], ["F", "1a", 0.277, 0.7589, 0.1864], ["F", "1a", 0.602, 0.2807, 0.4309], ["F", "1a", 0.6152, 0.2565, 0.8666], ["F", "1a", 0.7683, 0.7691, 0.1082], ["F", "1a", 0.7858, 0.7835, 0.6757]], "relaxed_in": "r²SCAN+U (U = 1 eV on V)", "starting_structure": "a calculated one from the Materials Project"}, "ground_state": {"method": "r²SCAN+U", "program": "dft", "energy_above_hull_meV_per_atom": 15, "magnetic_order": "antiferromagnetic"}, "notes_on_the_results": {"notes": ["By Löwdin's projections, V1's d orbitals hold 3.12 electrons, and dxy + dx²−y² − (dxz + dyz)/2 − dz² is −0.26, with z along the axis of Vzz; V3's d orbitals hold 3.15 electrons, and dxy + dx²−y² − (dxz + dyz)/2 − dz² is −0.22, with z along the axis of Vzz; V4's d orbitals hold 3.10 electrons, and dxy + dx²−y² − (dxz + dyz)/2 − dz² is −0.29, with z along the axis of Vzz. These counts move charge from anions to cations, so they compare only between sites with like neighbours, and to about 0.03 electron. A positive imbalance makes Vzz more positive, but uneven p orbitals, which aren't counted, often outweigh it.", "Where the asymmetry is near 1, Vzz's sign and axis say little.", "The remaining notes are on the crystal's structure and ground state.", "The electrons with a U may settle in several states, and this is the lowest that a search found in this cell."]}, "run_times": {"this_property": ["r²SCAN+U single point with electric field gradients (32 atoms, 112 k-points, spin-polarised): 3.5 min on 16 vCPUs (Intel Xeon).", "r²SCAN+U single point (32 atoms, 112 k-points, spin-polarised): 2.1 min on 16 vCPUs (Intel Xeon).", "Together these used 90 vCPU-minutes."]}}